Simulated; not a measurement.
{"molecule": "Mn(OH)(acac)", "what": "The cross section and rate for the ionisation of (acetylacetonato)(hydroxo)manganese by electrons, with its polarisability, in the gas", "formula": "C5H8MnO3", "ligands": {"OH": "hydroxo", "acac": "acetylacetonato"}, "about": "Each species is calculated as one molecule in vacuum, in its lowest form found. Molecules are chosen to fill series, and some have never been made.", "series": ["The ions of M(OH)(acac), in the gas", "The ions of Mn(OH)X, in the gas"], "method": {"structure": "The lowest form found of the neutral, a sextet, from starts that the learned potential OrbMol-v2 proposed. It was relaxed in ωB97X-D3(BJ), in PySCF.", "cross_section": "The binary-encounter-Bethe (BEB) model of Kim and Rudd (Phys. Rev. A 50, 3954), a formula with no fitted constant, on the binding and kinetic energies of Hartree–Fock orbitals from PySCF 2.15.1. Those are in def2-TZVP. The level with the largest share (78%) of the orbital that ωB97X-D3(BJ)'s ion lacks is moved to ωB97M-V's vertical ionisation energy, as is any that lies above that, and the others keep Hartree–Fock's energies, which are often too deep. The rates depend strongly on those levels, so they're rougher than the peak. It's the total over all the ions that a collision gives, but leaves out excitation followed by autoionisation. Orbitals of like energies are listed together. Atoms beyond Ne have that basis uncontracted, and SBKJC core potentials, after Huo and Kim (Chem. Phys. Lett. 319, 576). Ionisation from those cores is left out.", "on_G₀W₀'s_levels": "The same sum, on ωB97X-D3(BJ)'s orbitals in that basis, with their binding energies from PySCF's G₀W₀ (density-fitted, by analytic continuation), and with no level moved. Each estimates a band of the photoelectron spectrum, without spin–orbit coupling, though beyond about 20 eV a real band often breaks up into satellites. Levels that DFT puts deeper than 40 eV only keep DFT's energies, and are marked so. A level's make-up is Löwdin's, in the free atoms' orbitals. Each spin has levels of its own, which only roughly stand for the ion's multiplets.", "dipole_and_polarisability": "ωB97M-V without its VV10 term, in PySCF, with all electrons in x2c-TZVPPall and diffuse functions. The polarisability is the electronic part alone, from the dipole in small static fields."}, "checks_against_measurements": ["On 1 measured peak cross section of a transition metal's compound, BEB on Hartree–Fock's levels is off by 0.30 Å² (2.0%), but that is too few to judge. BEB on G₀W₀'s levels is off by 9.7%.", "The rates, and the cross sections away from the peak, aren't checked.", "On 23 measured first photoelectron bands of transition metals' compounds (mostly closed shells), G₀W₀ is off by a mean of 0.25 eV (2.6%) and at most 0.7 eV, which passes the limit of 5% that was set beforehand. Their deeper levels aren't checked.", "On 16 measured polarisabilities (of hydrides, halides, three metallocenes and OsO4), ωB97M-V is off by a mean of 0.31 Å³ (3.6%), which passes the limit of 6% that was set beforehand, as do its trends. It had no case like this one, so this counts as unchecked."], "doubts": ["Some of these results are doubtful; see the notes after them."], "vertical_ionisation_energy_eV": {"ωB97M-V": 8.62, "PBE0-D3(BJ)": 8.28, "r²SCAN-D4": 7.77, "B2GP-PLYP-D3(BJ)": 8.82}, "Hartree–Fock_orbitals_[binding_eV,kinetic_eV,electrons]": [[9.4, 38.3, 2], [10.8, 86.7, 1, "moved to the ionisation energy"], [11.3, 71.8, 2], [11.5, 56.0, 1], [11.9, 59.2, 2], [12.9, 69.7, 1], [13.1, 55.9, 1], [13.7, 63.9, 1], [13.9, 48.1, 1], [13.9, 95.6, 1], [14.4, 49.4, 1], [14.5, 39.1, 1], [14.8, 54.2, 1], [15.0, 33.4, 1], [15.1, 100.8, 1], [15.5, 29.9, 2], [15.5, 43.8, 1], [16.0, 51.9, 1], [16.0, 108.1, 3], [16.2, 114.8, 1], [16.3, 30.3, 1], [16.6, 47.2, 2], [16.6, 84.4, 1], [16.9, 31.4, 1], [17.2, 68.7, 1], [17.2, 85.0, 1], [18.2, 36.8, 1], [18.6, 48.3, 2], [19.4, 69.4, 1], [20.3, 54.4, 2], [22.1, 47.9, 2], [26.2, 37.6, 2], [27.8, 40.2, 2], [29.1, 44.7, 2], [33.2, 73.2, 2], [37.6, 70.1, 4], [59.4, 91.6, 3], [73.8, 94.5, 3], [98.3, 50.2, 1], [110.3, 51.1, 1], [306.8, 435.9, 10], [558.4, 794.4, 6]], "BEB_cross_section_Å²": {"10 eV": 0.145, "12 eV": 0.583, "15 eV": 1.73, "20 eV": 4.94, "30 eV": 10.5, "50 eV": 15.8, "70 eV": 17.6, "100 eV": 17.9, "200 eV": 15.2, "500 eV": 9.49, "1000 eV": 5.9}, "its_peak": {"eV": 90, "Å²": 17.9}, "BEB_rate_coefficient_for_Maxwellian_electrons_m³_per_s": {"kT = 2 eV": {"value": 3.4e-16, "with_the_methods'_highest_and_lowest_ionisation_energies": [3.3e-16, 3.9e-16]}, "kT = 3 eV": {"value": 2.7e-15, "with_the_methods'_highest_and_lowest_ionisation_energies": [2.7e-15, 2.9e-15]}, "kT = 5 eV": {"value": 1.8e-14, "with_the_methods'_highest_and_lowest_ionisation_energies": [1.8e-14, 1.9e-14]}, "kT = 10 eV": {"value": 1e-13, "with_the_methods'_highest_and_lowest_ionisation_energies": [1e-13, 1.1e-13]}}, "on_G₀W₀'s_levels": {"G₀W₀_levels_[binding_eV,kinetic_eV,electrons,make-up]": [[8.8, 123.1, 1, "52% O 2p, 36% Mn 3d"], [8.9, 68.0, 1, "46% O 2p, 41% C 2p"], [9.0, 41.6, 1, "61% C 2p, 34% O 2p"], [9.7, 108.5, 1, "44% O 2p, 40% Mn 3d"], [9.8, 72.8, 1, "65% O 2p"], [10.3, 60.4, 2, "84% O 2p"], [10.6, 62.1, 1, "80% O 2p"], [11.0, 84.0, 1, "63% O 2p"], [11.4, 58.6, 1, "71% O 2p"], [11.5, 149.1, 1, "76% Mn 3d"], [11.7, 124.8, 2, "57% Mn 3d, 26% O 2p"], [12.2, 123.1, 1, "64% Mn 3d, 25% O 2p"], [12.5, 100.6, 1, "43% Mn 3d, 37% O 2p"], [12.6, 49.0, 1, "58% O 2p, 28% C 2p"], [13.1, 70.0, 1, "42% O 2p, 23% C 2p"], [13.3, 38.9, 1, "43% C 2p, 33% O 2p"], [13.5, 51.2, 1, "37% C 2p, 28% O 2p"], [13.9, 35.4, 1, "58% C 2p, 31% H 1s"], [14.0, 41.0, 1, "52% C 2p, 30% H 1s"], [14.2, 46.0, 1, "43% C 2p, 29% O 2p"], [14.4, 36.2, 1, "54% C 2p, 30% H 1s"], [14.5, 42.2, 1, "48% C 2p, 26% H 1s"], [14.6, 29.8, 1, "56% C 2p, 36% H 1s"], [14.9, 46.0, 2, "51% C 2p, 35% O 2p"], [15.0, 54.0, 1, "67% O 2p"], [15.3, 31.5, 3, "58% C 2p"], [15.5, 33.0, 1, "59% C 2p, 23% O 2p"], [15.5, 65.4, 1, "61% O 2p"], [16.4, 36.6, 2, "55% C 2p"], [16.7, 50.6, 1, "43% O 2p, 38% C 2p"], [16.9, 55.7, 1, "42% O 2p, 36% C 2p"], [18.0, 53.9, 2, "44% O 2p"], [19.6, 47.6, 2, "39% C 2p, 27% C 2s"], [22.8, 38.6, 2, "44% C 2s, 30% C 2p"], [24.1, 41.2, 2, "48% C 2s, 22% C 2p"], [24.9, 45.7, 2, "54% C 2s, 22% C 2p"], [28.9, 74.0, 2, "76% O 2s"], [31.7, 70.6, 4, "57% O 2s"], [54.7, 91.7, 3, "99% Mn 3p", "DFT's"], [61.1, 93.9, 3, "100% Mn 3p", "DFT's"], [87.5, 50.1, 1, "99% Mn 3s", "DFT's"], [93.5, 50.9, 1, "99% Mn 3s", "DFT's"], [280.7, 435.5, 10, "99% C 1s", "DFT's"], [522.3, 793.8, 6, "100% O 1s", "DFT's"]], "BEB_cross_section_Å²": {"10 eV": 0.182, "12 eV": 0.899, "15 eV": 2.63, "20 eV": 6.88, "30 eV": 13.3, "50 eV": 19.3, "70 eV": 21.0, "100 eV": 21.1, "200 eV": 17.7, "500 eV": 11.0, "1000 eV": 6.79}, "its_peak": {"eV": 86, "Å²": 21.3}, "BEB_rate_coefficient_for_Maxwellian_electrons_m³_per_s": {"kT = 2 eV": 5e-16, "kT = 3 eV": 3.9e-15, "kT = 5 eV": 2.5e-14, "kT = 10 eV": 1.4e-13}, "agreement": "Its first level, at 8.84 eV, is 3% above ωB97M-V's vertical ionisation energy. Its peak is 19% above that on Hartree–Fock's levels, and its rate at kT = 3 eV is 44% above theirs."}, "in_ωB97M-V": {"dipole_moment_D": 4.19, "mean_polarisability_Å³": 15.1}, "atoms_in_ωB97X-D3(BJ)_Å": "Mn 0.000 0.000 0.000; O 0.494 -1.431 1.072; H 0.048 -2.277 1.140; C -2.723 1.659 -2.925; C -1.554 1.591 -1.972; O -1.418 0.484 -1.352; C -0.715 2.711 -1.827; C 0.405 2.781 -0.975; C 1.218 4.052 -0.924; O 0.811 1.842 -0.217; H -2.796 2.626 -3.440; H -2.624 0.852 -3.667; H -3.651 1.471 -2.363; H -0.949 3.594 -2.422; H 1.225 4.427 0.111; H 0.833 4.830 -1.595; H 2.260 3.817 -1.190", "notes_on_the_results": {"doubts": ["In the reference determinant of B2GP-PLYP-D3(BJ), Mn(OH)(acac)⁺ at the neutral's structure is a mixture of spins (⟨S²⟩ is 7.06, against 6.00 for a pure quintet), which makes B2GP-PLYP-D3(BJ) less sure.", "In B2GP-PLYP-D3(BJ), Mn(OH)(acac)⁺ at the neutral's structure slid away from the electronic state that it started in."]}, "run_times": ["ωB97X-D3(BJ) relaxations of a neutral species, with its vibrations, and its single points in four functionals and with spin–orbit coupling, and its ions at that structure, its Hartree–Fock orbitals and its dipole in small fields, in PySCF (17 atoms): 2,248 s on 8 vCPUs (AMD EPYC).", "ωB97X-D3(BJ) single points of a neutral and its cation, with the neutral's Hartree–Fock orbitals and G0W0 levels, in PySCF (17 atoms): 829 s on 8 vCPUs (AMD EPYC)."]}